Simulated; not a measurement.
{"formula": "NbFe8Al3", "space_group": "P3m1", "property": "relaxed structure and formation energy", "method": {"name": "r²SCAN", "program": "dft", "known_error": "On magnetic metals in our tests, it missed measured formation enthalpies by 0.08 eV per atom and volumes by 2% on average. Its competing phases and elements may have used any of our builds. Put on one zero, their energies agreed within 0.13 meV per atom in nine of ten, but about one magnetic run in fifty ended in another state."}, "notes": ["A learned potential took the relaxation's first steps, and DFT finished it. No distortion of lower symmetry was looked for, except any that an order of spins or orbitals brings, so the crystal may be unstable against one.", "The hull is built from a list of measured and predicted phases of these elements, in the same method. Most of those were relaxed by a learned potential and then loosely by DFT, which in a few left the potential's cell as it was.", "In our tests the cohesive energies of 22 transition metals missed by 0.4 eV per atom on average, and a compound carries its elements' errors in proportion.", "The states at the Fermi level are averaged over about 0.1 eV.", "A label such as Fe1 counts that element's sites, in the structure's order.", "The formation energy is relative to bcc Nb, ferromagnetic bcc Fe and fcc Al.", "Our list of phases has no other structure of this formula, so none was compared.", "r²SCAN puts the magnetic metals Cr, Fe and Co too low in energy beside many of their compounds, so one that has been made can seem unstable, most of all where that element is among its competing phases. In our tests, the formation energies of CoSb, Co₂P, Zr₂Co, HfCo₂, FeGe, FeSi and Cr₃Si lay about 0.1 to 0.2 eV per atom above measured ones, but those of Pt's alloys with Cr or Fe (CrPt₃, FePt, FePt₃ and Fe₃Pt) lay about as far below.", "r²SCAN can give a metal moments that are too large, or that the real one lacks, and can choose the wrong order."], "structure": {"cell": {"a": 4.801, "c": 7.77}, "sites": [["Nb", "1a", 0, 0, 0], ["Fe", "1b", "1/3", "2/3", 0.065], ["Fe", "1b", "1/3", "2/3", 0.567], ["Fe", "3d", 0.165, 0.835, 0.3162], ["Fe", "3d", 0.5021, 0.4979, 0.8136], ["Al", "1a", 0, 0, 0.6222], ["Al", "1c", "2/3", "1/3", 0.1291], ["Al", "1c", "2/3", "1/3", 0.5045]], "relaxed_in": "r²SCAN", "before_relaxation": {"source": "a calculated one from the Alexandria database", "space_group": "P3m1", "cell": {"a": 4.745, "c": 7.697}, "sites": [["Nb", "1a", 0, 0, 0], ["Fe", "1b", "1/3", "2/3", 0.0707], ["Fe", "1b", "1/3", "2/3", 0.5723], ["Fe", "3d", 0.1636, 0.8364, 0.3222], ["Fe", "3d", 0.5029, 0.4971, 0.8192], ["Al", "1a", 0, 0, 0.629], ["Al", "1c", "2/3", "1/3", 0.1371], ["Al", "1c", "2/3", "1/3", 0.5109]]}}, "values": {"formation_energy_eV_per_atom": -0.081, "energy_above_hull_meV_per_atom": 125, "cohesive_energy_eV_per_atom": 4.62, "band_gap_eV": 0.0, "states_at_fermi_level_per_eV_per_atom": 0.56, "unenhanced_sommerfeld_coefficient_mJ_per_K2_per_mol_of_atoms": 1.33, "density_g_per_cm3": 6.65, "volume_Å3_per_atom": 12.92, "magnetic_order": "ferrimagnetic", "kind_of_order_is_decided_in_this_method": true, "net_moment_μB_per_formula_unit": 16.76, "dimensions_of_bonding": 3, "is_polar": true, "nearest_neighbours_Å": {"Fe–Fe": 2.37, "Fe–Al": 2.75, "Nb–Fe": 2.8}, "neighbours": {"Nb": "12 Fe (6 at 2.80, 3 at 2.81 and 3 at 2.82 Å) and 4 Al (1 at 2.94 and 3 at 2.95 Å)", "Fe1": "6 Fe at 2.40 Å, 3 Al at 2.82 Å and 3 Nb at 2.82 Å [icosahedron]", "Fe2": "6 Fe (3 at 2.38 and 3 at 2.40 Å) and 6 Al (3 at 2.80 and 3 at 2.81 Å) [icosahedron]", "Fe3": "6 Fe (2 at 2.38, 2 at 2.40 and 2 at 2.42 Å), 5 Al (1 at 2.75 and 4 at 2.81 Å) and 1 Nb at 2.81 Å [icosahedron]", "Fe4": "6 Fe at 2.37 to 2.43 Å, 4 Al (1 at 2.76, 1 at 2.81 and 2 at 2.82 Å) and 2 Nb at 2.80 Å [icosahedron]", "Al1": "12 Fe (3 at 2.75, 3 at 2.80 and 6 at 2.82 Å), 3 Al at 2.92 Å and 1 Nb at 2.94 Å", "Al2": "12 Fe (9 at 2.81 and 3 at 2.82 Å), 1 Al at 2.92 Å and 3 Nb at 2.95 Å", "Al3": "12 Fe (3 at 2.76 and 9 at 2.81 Å) and 4 Al at 2.92 Å"}, "lowest_mixture_of_other_formulas": [{"formula": "Fe5Al", "space_group": "C2/m", "share_of_atoms": 0.75, "formation_energy_eV_per_atom": -0.138, "structure_is_by_analogy": true}, {"formula": "Nb2FeAl3", "space_group": "P6_3/mmc", "share_of_atoms": 0.25, "formation_energy_eV_per_atom": -0.408, "structure_is_from": "Alexandria"}], "energy_above_that_mixture_meV_per_atom": 125}, "run_times": {"relaxation_and_ground_state": ["The learned potential PET-OMat, first guess at the structure, which DFT may not use (12 atoms): 9 s on 4 vCPUs (AMD EPYC).", "r²SCAN single point, 3 runs (12 atoms, spin-polarised): from 57 s (75 k-points) to 1.9 min (288 k-points, light settings) on 4 vCPUs (Intel Xeon), summing to 4.4 min.", "r²SCAN relaxation, 5 runs (spin-polarised): from 23 s (12 atoms, 320 k-points, 6 steps) to 2.9 min (12 atoms, 288 k-points, 8 steps) on 16 vCPUs, summing to 5.2 min.", "r²SCAN single point, 14 runs (12 atoms, light settings): from 23 s (320 k-points) to 70 s (288 k-points, spin-polarised) on 4 vCPUs (Intel Xeon), summing to 12 min.", "r²SCAN single point, 13 runs (spin-polarised): from 14 s (12 atoms, 700 k-points) to 53 s (24 atoms, 400 k-points) on 16 vCPUs, summing to 5.8 min.", "r²SCAN single point with band energies (12 atoms, 800 k-points, bands at 190 k-points, spin-polarised): 28 s on 16 vCPUs (AMD EPYC).", "Together these used 4.1 vCPU-hours."]}}